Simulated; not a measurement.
{"formula": "Gd2Fe12P7", "space_group": "Pm", "property": "magnetic ground state among collinear orders", "method": {"name": "r²SCAN", "program": "dft", "known_error": "On metals of V to Ni other than oxides and halides in our tests, it told rightly whether a magnet has a net moment or is an antiferromagnet in 82 of 96, made strong magnets' net moments 14% too large on average, and gave moments to 13 of 22 that have no magnetic order. Its competing phases and elements may have used any of our builds. Put on one zero, their energies agreed within 0.13 meV per atom in nine of ten, but about one magnetic run in fifty ended in another state."}, "notes": ["The moments are spins alone, and a site's is that within a sphere whose radius is about 0.4 of its atom's shortest bond.", "A label such as Gd1 counts that element's sites, in the structure's order.", "The polarisation is averaged over about 0.1 eV.", "Moments that are too large can reverse the polarisation's sign, as they do in iron.", "r²SCAN puts the magnetic metals Cr, Fe and Co too low in energy beside many of their compounds, so one that has been made can seem unstable, most of all where that element is among its competing phases.", "In our tests r²SCAN made most magnetic metals' net moments too large, a few by over half. A weak moment can be several times too large, and even a large one may not be real."], "caution": "Some of these results are doubtful; see the notes after them.", "values": {"magnetic_order": "ferrimagnetic", "kind_of_order_is_decided_in_this_method": false, "net_moment_μB_per_formula_unit": 9.43, "magnetisation_T": 0.4, "site_moments_μB": {"Gd1": 7.02, "Gd2": 7.04, "Fe2": -1.96, "Fe4": 2.51, "Fe1": -2.54, "Fe6": 2.08, "Fe5": -1.39, "Fe3": -2.37, "Fe11": 2.0, "Fe8": -2.45, "Fe7": 1.9, "Fe10": 2.83, "Fe12": -2.77, "Fe9": -2.87, "P6": -0.05}, "spin_polarisation_at_fermi_level_percent": 18, "list_of_orders": [{"order": "spins opposed in none of the Fe–Fe pairs at 2.51 Å, none at 2.63 Å, none at 2.67 Å, none at 2.70 Å, 2/3 at 2.73 Å, 2/3 at 2.75 Å, none at 4.23 Å and none at 4.27 Å", "energy_meV_per_magnetic_atom": -50}, {"order": "spins opposed in none of the Fe–Fe pairs at 2.51 Å, none at 2.63 Å, none at 2.67 Å, 1/3 at 2.70 Å, all at 2.73 Å, all at 2.75 Å, none at 4.23 Å and none at 4.27 Å", "energy_meV_per_magnetic_atom": -48}, {"order": "the ground state's order (spins opposed in none of the Fe–Fe pairs at 2.51 Å, 1/3 at 2.63 Å, 1/3 at 2.67 Å, none at 2.70 Å, 2/3 at 2.73 Å, all at 2.75 Å, 1/3 at 4.23 Å and 2/3 at 4.27 Å)", "energy_meV_per_magnetic_atom": -45}, {"order": "spins opposed in none of the Fe–Fe pairs at 2.51 Å, 1/3 at 2.63 Å, 1/3 at 2.67 Å, none at 2.70 Å, 2/3 at 2.73 Å, all at 2.75 Å, 1/3 at 4.23 Å and none at 4.27 Å", "energy_meV_per_magnetic_atom": -41}, {"order": "Fe opposed to Gd", "energy_meV_per_magnetic_atom": -7.4}, {"order": "parallel spins", "energy_meV_per_magnetic_atom": 0}, {"order": "spins opposed in all of the Fe–Fe pairs at 2.51 Å, half at 2.63 Å, half at 2.67 Å, half at 2.70 Å, half at 2.73 Å, all at 2.75 Å, half at 4.23 Å and none at 4.27 Å", "energy_meV_per_magnetic_atom": 13.1}]}, "structure": {"cell": {"a": 9.273, "b": 3.614, "c": 9.329, "beta": 119.34}, "sites": [["Gd", "1a", 0, 0, 0], ["Gd", "1b", 0.3318, 0.5, 0.669], ["Fe", "1a", 0.0873, 0, 0.382], ["Fe", "1a", 0.2951, 0, 0.9082], ["Fe", "1a", 0.3897, 0, 0.212], ["Fe", "1a", 0.6189, 0, 0.7087], ["Fe", "1a", 0.7789, 0, 0.1762], ["Fe", "1a", 0.8209, 0, 0.6092], ["Fe", "1b", 0.0493, 0.5, 0.7649], ["Fe", "1b", 0.2321, 0.5, 0.2849], ["Fe", "1b", 0.5552, 0.5, 0.1345], ["Fe", "1b", 0.5774, 0.5, 0.4675], ["Fe", "1b", 0.7088, 0.5, 0.9435], ["Fe", "1b", 0.8973, 0.5, 0.4322], ["P", "1a", 0.0816, 0, 0.6348], ["P", "1a", 0.375, 0, 0.4548], ["P", "1a", 0.5487, 0, 0.9268], ["P", "1a", 0.6709, 0, 0.3401], ["P", "1b", 0.2528, 0.5, 0.0334], ["P", "1b", 0.7945, 0.5, 0.75], ["P", "1b", 0.9412, 0.5, 0.2023]], "relaxed_in": "r²SCAN", "starting_structure": "a calculated one from the Materials Project"}, "ground_state": {"method": "r²SCAN", "program": "dft", "energy_above_hull_meV_per_atom": 40}, "notes_on_the_results": {"notes": ["By their coarse meshes of k-points, the list's energies can be several meV off.", "The crystal's relaxation began in space group P-6 with 21 atoms in the primitive cell, and didn't keep that symmetry.", "The magnetic order is undecided, since the lowest states are too close to rank with confidence. One of them has opposed spins and no net moment, and the values are for another. Fe spins are parallel out to 2.63 Å, and opposed in all of the Fe11–Fe5 pairs at 2.65 Å and in none of the Fe1–Fe8 pairs at 2.66 Å.", "This is the lowest state found from 103 collinear starts. The list's distances and energies, per Gd or Fe atom, are from rougher runs with fewer k-points, on one structure from earlier in the search, far from the final one. With the two compared states relaxed and with the full k-points, this state lies 38 meV per Gd or Fe atom below parallel spins. The order that is lowest in the list ends 2.8 meV per Gd or Fe atom above this one. The list leaves out further states, from −19.5 up.", "By our own fit to the orders' energies, the couplings compete. So a non-collinear order, which this search leaves out, may be lower."]}}